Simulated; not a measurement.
{"formula": "PbInIO6", "space_group": "P312", "property": "relaxed structure and formation energy", "method": {"name": "r²SCAN", "program": "dft", "known_error": "On oxides and halides in our tests, it missed measured formation enthalpies by 0.07 eV per atom and volumes by 1% on average. Its competing phases and elements may have used any of our builds. Put on one zero, their energies agreed within 0.13 meV per atom in nine of ten, but about one magnetic run in fifty ended in another state."}, "notes": ["A learned potential took the relaxation's first steps, and DFT finished it. No distortion of lower symmetry was looked for, except any that an order of spins or orbitals brings, so the crystal may be unstable against one.", "The values with spin–orbit coupling rest on a further run, with no atom moved. All the others leave it out. In our tests on four compounds of Pb, formation energies lay 0.12 eV per atom below measured enthalpies on average without the coupling, and 0.03 below with it.", "The hull is built from a list of measured and predicted phases of these elements, in the same method. Most of those were relaxed by a learned potential and then loosely by DFT, which in a few left the potential's cell as it was.", "Without spin–orbit coupling, which lowers free atoms of Tl, Pb, Bi and Po, the cohesive energy is too high.", "Our list of phases has no other structure of this formula, so none was compared.", "The gap of an oxide of Zn, Cd, In or tetravalent Sn in r²SCAN is often half the real one.", "With spin–orbit coupling a gap in r²SCAN is usually too narrow, so it needn't be nearer the real one than the gap without."], "structure": {"cell": {"a": 5.431, "c": 5.272}, "sites": [["Pb", "1a", 0, 0, 0], ["In", "1d", "1/3", "2/3", 0.5], ["I", "1f", "2/3", "1/3", 0.5], ["O", "6l", 0.3918, 0.0369, 0.7055]], "relaxed_in": "r²SCAN", "before_relaxation": {"source": "a calculated one from the Alexandria database", "space_group": "P312", "cell": {"a": 5.498, "c": 5.329}, "sites": [["Pb", "1a", 0, 0, 0], ["In", "1d", "1/3", "2/3", 0.5], ["I", "1f", "2/3", "1/3", 0.5], ["O", "6l", 0.3915, 0.0366, 0.7067]]}}, "values": {"formation_energy_eV_per_atom": -1.0, "energy_above_hull_meV_per_atom": 0, "cohesive_energy_eV_per_atom": 3.61, "band_gap_eV": 2.27, "gap_is_direct": false, "least_direct_gap_eV": 2.6, "density_g_per_cm3": 6.72, "volume_Å3_per_atom": 14.96, "magnetic_order": "none", "formation_energy_with_spin_orbit_eV_per_atom": -0.949, "band_gap_with_spin_orbit_eV": 2.16, "least_direct_gap_with_spin_orbit_eV": 2.32, "dimensions_of_bonding": 3, "is_polar": false, "nearest_neighbours_Å": {"I–O": 1.9, "In–O": 2.16, "Pb–O": 2.56}, "neighbours": {"Pb": "6 O at 2.56 Å [PbO₆ octahedron, angles 87 to 99°]", "In": "6 O at 2.16 Å [InO₆ octahedron, angles 73 to 97°]", "I": "6 O at 1.90 Å [IO₆ octahedron, angles 85 to 94°]", "O": "1 I at 1.90 Å, 1 In at 2.16 Å (I–O–In 101°) and 1 Pb at 2.56 Å"}, "lowest_mixture_of_other_formulas": [{"formula": "Pb(IO3)2", "space_group": "Pbcn", "share_of_atoms": 0.5, "formation_energy_eV_per_atom": -0.604, "structure_is_from": "the Materials Project"}, {"formula": "In2O3", "space_group": "Ia-3", "share_of_atoms": 0.278, "formation_energy_eV_per_atom": -1.851, "structure_is_from": "the Materials Project"}, {"formula": "PbO2", "space_group": "P4_2/mnm", "share_of_atoms": 0.167, "formation_energy_eV_per_atom": -0.964, "structure_is_from": "the Materials Project"}, {"formula": "O2", "space_group": "C2/m", "share_of_atoms": 0.056, "formation_energy_eV_per_atom": -0.028, "structure_is_from": "the Materials Project"}], "energy_above_that_mixture_meV_per_atom": -22}, "notes_on_the_results": {"notes": ["Through its 6 O, Pb shares corners with 6 In and 6 I. Through its 6 O, In shares edges with 3 I, and corners with 6 Pb. Through its 6 O, I shares edges with 3 In, and corners with 6 Pb.", "The formation energy is relative to fcc Pb, tetragonal In, solid I₂ and O₂ molecules.", "The relaxed crystal is itself among the listed phases, one from Alexandria.", "No moments survive from a start with parallel spins.", "The band gap is indirect, from a point near k = (0.66, −0.33, 0.15) to A. The least direct gap lies at a point near k = (0.66, −0.33, 0.19). Here k is in the reciprocal axes of the conventional cell."]}, "run_times": {"relaxation_and_ground_state": ["The learned potential PET-MAD, first guess at the structure, which DFT may not use (9 atoms): 14 s on 4 vCPUs (Intel Xeon).", "r²SCAN single point, 3 runs (9 atoms): from 8 s (4×4×4 k-mesh) to 16 s (81 k-points, spin-polarised) on 4 vCPUs (Intel Xeon), summing to 35 s.", "r²SCAN relaxation (9 atoms, 81 k-points, 5 steps): 11 s on 4 vCPUs (Intel Xeon 6975P-C).", "r²SCAN single point with band energies, 3 runs (9 atoms, 81 k-points): from 5 s (bands at 16 k-points) to 16 s (bands at 67 k-points) on 4 vCPUs, summing to 29 s.", "r²SCAN+SOC single point with band energies (9 atoms, 4×4×4 k-mesh, bands at 12 k-points): 20 s on 4 vCPUs (Intel Xeon Platinum 8375C).", "r²SCAN+SOC single point with band energies (9 atoms, 4×4×4 k-mesh, with a search for the band edges over many further k-points): 5 s on 16 vCPUs (AMD EPYC).", "Together these used 8.6 vCPU-minutes."]}}